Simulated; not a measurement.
{"formula": "CsCoF4", "space_group": "I4/mcm", "property": "orbital make-up of the electronic states", "method": {"name": "r²SCAN+U (U = 2.3 eV on Co), with Löwdin's projections of the states", "program": "our DFT code", "known_error": "In our tests on eleven compounds of Cr to Ni, VASP's U, which acts on other orbitals than our DFT code's, gave the d states 1 to 9 points more of the valence edge, in one made the lowest empty state another band's, and moved the d states' centre up by up to 0.4 eV and the anion's p down by up to 0.6 in the five where those were compared, while another choice of orbitals often changes a share by 10 to 60% of itself."}, "notes": ["Our DFT code projects the states on free atoms' orbitals, made orthogonal by Löwdin's method, and our own script averages over energy, so counts and shares are approximate.", "A shell's centre is the mean energy of the middle 80% of its filled states, over all its element's atoms, and its marks are the means around their 10% and 90% points. Its count includes its share of the bonds, so a formally empty shell has one too.", "What a shell has below the lowest energy that is counted, as in the 2s bands of N, O and F, is left out, so its count can be short.", "Energies are from the valence-band top, and states are counted down to −12 eV, or −17 for Cs 5p. A shell may have gaps between its marks, so its centre is a mean and needn't be a level. Weight in a distant band can pull a mark far out, and the centre too.", "The U lowers the filled states of the shell that it acts on and raises the empty ones, so these figures depend on its size.", "The shares of the highest filled and the lowest empty state are means over any states that are degenerate with them. Those within 0.3 eV can differ, since a flatter band nearby can outweigh that state.", "The rest of the states lies in shells that aren't named, such as most elements' outer s, or in no orbital, as between the atoms. Most metals' empty p shells aren't projected on, so their neighbours' counts and shares take in part of that weight.", "The empty d shell of Cs isn't projected on, so the other atoms' shares take in part of that weight.", "These states are calculated without spin–orbit coupling, which would split Cs 5p.", "The remaining notes are on the crystal's structure and ground state.", "A measured crystal that otherwise matches it is reported with a distortion to a lower symmetry, which the calculated one lacks.", "In our tests on five chlorides and bromides, the gap in r²SCAN with a U was up to 1.5 eV too narrow. We have tested no fluoride, whose gap may be several eV too narrow.", "r²SCAN+U can choose the wrong magnetic order, or give one to a crystal that really has none."], "caution": "The crystal's structure or ground state is in some doubt; see the notes after the results.", "structure": {"cell": {"a": 12.544, "c": 12.955}, "sites": [["Cs", "4a", 0, 0, 0.25], ["Cs", "16l", 0.1612, 0.6612, 0.1763], ["Co", "4d", 0, 0.5, 0], ["Co", "16k", 0.0769, 0.2082, 0], ["F", "8g", 0, 0.5, 0.1405], ["F", "8h", 0.2783, 0.7783, 0], ["F", "16k", 0.0011, 0.6558, 0], ["F", "16k", 0.0665, 0.856, 0], ["F", "32m", 0.0797, 0.2093, 0.1409]], "relaxed_in": "r²SCAN+U (U = 2.3 eV on Co)", "starting_structure": "a measured one from the Crystallography Open Database"}, "values": {"filled_shells": {"Cs 5p": {"electrons_per_atom": 6.0, "centre_eV": -4.78, "lower_mark_eV": -5.3, "upper_mark_eV": -3.4}, "Co 3d": {"electrons_per_atom": 6.6, "centre_eV": -4.26, "lower_mark_eV": -6.4, "upper_mark_eV": -0.6}, "F 2p": {"electrons_per_atom": 5.7, "centre_eV": -2.05, "lower_mark_eV": -4.5, "upper_mark_eV": -0.8}}, "shares_within_0.3_eV_of_the_valence_band_top_percent": {"F 2p": 63, "Co 3d": 35, "the rest": 2}, "shares_within_0.3_eV_of_the_conduction_band_bottom_percent": {"Co 3d": 87, "F 2p": 13, "the rest": 1}, "shares_of_the_highest_filled_state_percent": {"F 2p": 67, "Co 3d": 31, "the rest": 2}, "shares_of_the_lowest_empty_state_percent": {"Co 3d": 87, "F 2p": 12, "the rest": 1}}, "ground_state": {"method": "r²SCAN+U", "program": "our DFT code", "energy_above_hull_meV_per_atom": 0, "magnetic_order": "antiferromagnetic"}, "notes_on_the_results": {"notes": ["The highest energy at which Cs 5p holds most of the states is −4.41 eV, with no empty range between that and the next filled states.", "The remaining notes are on the crystal's structure and ground state.", "An atom of Co has a shortest bond of 1.82 Å, against 1.68 in the starting structure. So it may have ended in a higher spin state than the real crystal's, and then the structure, moments and gap aren't the real one's.", "The crystal's relaxation began in space group I-4c2 with 60 atoms in the primitive cell, and ended within 0.03 Å of the higher symmetry of space group I4/mcm.", "The electrons with a U may settle in several states, and this is the lowest that a search found in this cell."]}, "run_times": {"this_property": ["Our DFT code, r²SCAN+U single point with density of states (60 atoms, 3×3×3 k-mesh, 7×7×7 k-mesh for the density of states, spin-polarised): 17 min on 16 vCPUs (AMD EPYC)."]}}